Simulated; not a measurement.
{"material": "amorphous Al₅₀Si₅₀ oxide", "nominal_atomic_percent": {"Al": 18.18, "O": 63.64, "Si": 18.18}, "how_its_cells_were_made": "The learned potential PET-MAD-S 1.6 cooled 6 melts of about 99 atoms (starting temperature 3800 to 4400 K) at 84 to 96 K/ps, with its pressure corrected to DFT's, to 45% of their starting temperature, and then to 300 K in a few ps. VASP, in r²SCAN+rVV10 without spin, then relaxed each glass's atoms and volume at 0 K. Springs kept the hot anions from pairing. So fast a quench leaves more disorder than a real glass has, and the composition may really crystallise or unmix.", "cell": "Number 5 of 6. One cell's values scatter about the glass's.", "atoms_in_the_cell": {"Al": 18, "O": 63, "Si": 18}, "structure": {"method": "A learned potential's quench, last relaxed in r²SCAN+rVV10 by our DFT code.", "cubic_cell_side_angstrom": 11.08, "positions_angstrom": {"Al": [[8.97, 9.56, 6.58], [4.8, 3.69, 10.74], [10.46, 8.35, 3.96], [9.65, 5.58, 4.57], [0.64, 0.17, 6.96], [7.42, 7.63, 5.25], [5.57, 9.69, 5.72], [4.14, 7.89, 4.19], [0.14, 6.46, 1.82], [10.46, 2.39, 1.22], [9.49, 6.62, 7.5], [7.44, 8.09, 8.68], [1.91, 2.22, 11.06], [7.54, 4.13, 0.97], [0.94, 8.32, 6.85], [7.8, 1.97, 10.6], [9.99, 9.05, 9.29], [7.85, 10.14, 3.76]], "O": [[3.23, 6.45, 4.24], [2.69, 2.92, 7.28], [3.42, 0.71, 8.14], [9.65, 9.93, 3.39], [0.56, 4.31, 7.63], [4.2, 4.32, 5.41], [10.48, 8.13, 7.74], [5.1, 5.4, 11.0], [9.18, 4.02, 3.99], [1.79, 9.76, 7.49], [8.37, 9.52, 8.28], [7.87, 5.96, 4.66], [10.04, 5.99, 0.63], [5.18, 2.27, 6.78], [8.87, 2.98, 0.71], [10.65, 10.69, 9.14], [0.04, 1.67, 10.77], [7.1, 0.45, 10.95], [4.86, 8.13, 2.65], [6.77, 3.7, 5.21], [5.05, 2.16, 4.15], [4.62, 9.74, 7.16], [1.61, 6.74, 6.95], [6.68, 7.36, 1.03], [10.21, 10.72, 6.42], [2.74, 0.73, 10.99], [9.27, 8.15, 5.32], [8.96, 1.76, 9.31], [9.6, 5.65, 8.96], [7.42, 9.76, 5.64], [2.25, 9.38, 0.76], [1.71, 0.31, 5.59], [6.87, 9.87, 1.85], [5.47, 0.99, 1.97], [0.73, 8.83, 5.1], [1.6, 5.58, 1.57], [1.11, 10.6, 3.23], [7.46, 0.77, 3.67], [0.42, 1.67, 8.08], [7.69, 5.53, 10.83], [0.12, 8.47, 10.46], [0.33, 8.2, 2.05], [10.84, 10.45, 1.06], [2.94, 3.99, 3.18], [6.48, 3.12, 11.05], [4.52, 2.88, 9.25], [8.75, 7.79, 9.97], [3.31, 9.59, 9.5], [1.05, 3.03, 1.44], [7.45, 8.32, 3.49], [10.52, 6.57, 3.49], [10.35, 5.77, 6.17], [3.16, 9.29, 4.61], [7.82, 7.18, 7.17], [5.58, 7.95, 5.31], [1.73, 3.28, 9.71], [6.11, 7.4, 9.52], [1.53, 4.72, 5.2], [5.35, 10.64, 4.3], [6.98, 4.45, 2.56], [4.8, 10.16, 0.34], [10.26, 1.37, 2.58], [3.31, 3.45, 0.66]], "Si": [[10.73, 10.94, 2.6], [5.85, 0.9, 3.55], [7.6, 4.41, 4.04], [5.28, 3.12, 5.41], [9.18, 6.24, 10.39], [4.02, 2.2, 7.91], [3.26, 10.29, 10.96], [6.23, 6.49, 10.82], [6.05, 10.97, 0.93], [10.43, 1.16, 9.38], [0.66, 9.13, 0.73], [0.88, 5.39, 6.5], [3.0, 4.91, 4.5], [2.26, 4.14, 1.74], [6.36, 8.34, 2.25], [1.38, 3.08, 8.2], [1.79, 10.11, 4.62], [3.36, 10.19, 8.02]]}}, "density": {"method": "The volume that VASP's r²SCAN+rVV10 gave after the learned potential's quench.", "known_error": "It was 4% from the measured density (root mean square) in 45 oxide glasses and dense films.", "g_per_cm3": 2.44}, "thermal_conductivity": {"method": "Calculated by the harmonic theory of Allen and Feldman, in r²SCAN+rVV10 without spin, by our plane-wave PAW DFT code. That relaxed the cell's atoms again at its volume, to 0.003 eV/Å, and found its force constants by perturbation theory, at 500 eV and Γ. They were interpolated to 4×4×4 wavevectors, with the long-ranged forces of the Born charges. A mode's diffusivity sums its couplings to the others by the heat flux, and we gave that sum's delta function a Gaussian's standard deviation of 1.5 meV, which is four spacings of the lower half of the modes. The modes have Bose–Einstein statistics, and the structure is frozen at every temperature. Anharmonicity, the long free paths of sound waves, any electrons' heat and a film's interfaces are left out.", "known_error": "It usually reads low, and it failed its check on films. For about 55 bulk oxide glasses at room temperature, it gave a median 0.8 of the measured value, and 0.65 to 1.1 for eight in ten. About a quarter of those were measured as diffusivities, which we multiplied by our own heat capacities. For 19 oxide and nitride films the median was 0.8 too, but that range was 0.5 to 1.6, and it predicted the changes between one laboratory's films no better than assuming none. In–Zn and In–Ga–Zn oxides read 0.45 to 0.75, and no oxide of Hf or Zr could be checked. Other temperatures are nearly unchecked, and the cold values can be much lower still, as Si₃N₄'s was at 100 K.", "at_300_k_w_per_m_k": 0.962, "along_x_y_and_z_at_300_k_w_per_m_k": [0.966, 0.914, 1.01], "by_temperature_w_per_m_k": {"100 K": 0.445, "150 K": 0.642, "200 K": 0.784, "250 K": 0.886, "300 K": 0.962, "400 K": 1.06, "500 K": 1.13, "600 K": 1.17}}, "dielectric_response": {"method": "Perturbation theory in r²SCAN+rVV10 by our DFT code, on a shifted 2×2×2 mesh, with the ions' part from the harmonic modes at Γ. One soft mode can dominate that part in a cell.", "known_error": "These weren't themselves checked against measurements. In 356 oxide cells both constants were a median 2% above those of a method in VASP, whose static constant erred by about 25% against measured oxides. That one was 1.6 to 1.8 times too high for five of nine films with much La or Zr, and only 0.4 to 0.6 of the four highest measured constants, those of Nb₂O₅, SrTa₂O₆, LaLuO₃ and a bismuth borate.", "electronic_dielectric_constant": 2.31, "static_dielectric_constant": 5.26, "mean_born_charges_e": {"Al": 2.67, "O": -1.65, "Si": 3.12}}, "run_times": ["r²SCAN+rVV10 relaxation, perturbation theory with a field and Allen–Feldman sums in our DFT code (99 atoms): 267 s on 16 vCPUs (AMD EPYC)."]}